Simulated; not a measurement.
{"formula": "AgFeF4", "space_group": "Pmna", "property": "effective masses", "method": {"name": "r²SCAN+U without spin–orbit coupling or phonons, as the bare bands' conductivity masses, averaged over each edge's carriers at 300 K", "program": "The DFT code and BoltzTraP2 26.3.1"}, "notes": ["A carrier's mass is the harmonic mean over directions.", "The distance to the next band is the least at one k-point, among the states within 0.1 eV of the edge.", "The moments are held in their order, which a real crystal may have lost at 300 K. Another order, even of nearly the same energy, can halve or double a heavy mass.", "Values are capped at 50 mₑ. A heavier mass is only rough, and the interpolation's noise can make it far too light.", "These masses can depend strongly on the U, and with the same U two codes differed by a quarter in one of our tests. Real carriers in such a crystal may hop as small polarons, which are left out.", "Coordinates of k are in the reciprocal axes of the conventional cell.", "The remaining notes are on the crystal's structure and ground state.", "In our tests on five chlorides and bromides, the gap in r²SCAN with a U was up to 1.5 eV too narrow. We have tested no fluoride, whose gap may be several eV too narrow.", "r²SCAN+U can choose the wrong magnetic order, or give one to a crystal that really has none."], "caution": "Some of these results are doubtful; see the notes after them.", "values": {"electron_mass_mₑ": "over 50", "electron_masses_by_direction_mₑ": {"along a": 23, "along c": "over 50", "along b": "over 50"}, "electron_density_of_states_mass_mₑ": 23, "effective_density_of_conduction_states_at_300_K_per_cm3": 2.9e+21, "conduction_bottom_at": "zone-boundary point k = (0, 0.5, 0.5)", "distance_to_the_next_conduction_band_of_its_spin_eV": 0.07, "hole_mass_mₑ": 4.4, "hole_masses_by_direction_mₑ": {"along b": 3.3, "along c": 3.4, "along a": 12}, "hole_density_of_states_mass_mₑ": 4.7, "effective_density_of_valence_states_at_300_K_per_cm3": 2.6e+20, "valence_top_at": "zone-boundary point k = (0.5, 0, 0)", "distance_to_the_next_valence_band_of_its_spin_eV": 0.05}, "structure": {"cell": {"a": 5.394, "b": 5.821, "c": 5.167}, "sites": [["Ag", "2a", 0, 0, 0], ["Fe", "2c", 0.5, 0.5, 0], ["F", "4g", 0.25, 0.3941, 0.25], ["F", "4h", 0, 0.2029, 0.6435]], "relaxed_in": "r²SCAN+U (U = 2.5 eV on Fe)", "starting_structure": "a calculated one from the Open Quantum Materials Database"}, "ground_state": {"method": "r²SCAN+U", "program": "dft", "energy_above_hull_meV_per_atom": 28, "magnetic_order": "antiferromagnetic"}, "notes_on_the_results": {"notes": ["Electrons, whose edge lies at the zone-boundary point k = (0, 0.5, 0.5): 22.8 mₑ along a, 120 along c and 640 along b, with a harmonic mean of 56. Their density-of-states mass, with all bands and valleys, is 23.5 mₑ. At the edge's own wavevector, the next band of its spin lies 0.17 eV higher. Among the states within 0.1 eV of the edge, that vertical distance falls to about 0.07 eV.", "The gap of these bands, 1.88 eV, is well under HSE06's, 3.20, but HSE06 can overstate the gaps of such compounds, so either may be the nearer."], "on_the_method": {"known_error": "We have no test on magnets or on bands as narrow as its electrons' and holes', whose masses depend strongly on the functional and the U, and whose real carriers often hop as small polarons."}}, "run_times": {"this_property": ["r²SCAN+U single point with band energies, 5 runs (12 atoms, 240 k-points, spin-polarised): from 9 s (bands at 51 k-points) to 27 s (bands at 320 k-points) on 16 vCPUs (AMD EPYC), summing to 85 s.", "BoltzTraP2, band interpolation and Boltzmann transport (12 atoms, 10 bands, 416 irreducible k-points): 11 s on 4 vCPUs (AMD EPYC).", "Together these used 23 vCPU-minutes."]}}